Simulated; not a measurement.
{"formula": "C20H10F2N2O2", "space_group": "P-1", "property": "point defect", "of": {"defect": "C vacancy", "site": ["C", "2i", 0.3116, 0.5728, 0.873]}, "method": {"name": "HSE06 supercell at one k-point, with the atoms held where r²SCAN+rVV10 left them after a search in PBEsol, and corrected for its size", "program": "VASP 6.6.1, with our DFT code for the band gap and the permittivities, and pydefect 0.10.1 for the correction"}, "notes": ["The remaining notes are on the crystal's structure and ground state.", "In a crystal of molecules, the gap in r²SCAN+rVV10 was typically 35 to 45% narrower than by G₀W₀ in our tests."], "caution": "Some of these results are doubtful; see the notes after them.", "structure": {"cell": {"a": 6.849, "b": 7.443, "c": 8.296, "alpha": 108.5, "beta": 93.32, "gamma": 111.17}, "sites": [["C", "2i", 0.0596, 0.1546, 0.4293], ["C", "2i", 0.1539, 0.9564, 0.5742], ["C", "2i", 0.2147, 0.1098, 0.5039], ["C", "2i", 0.2203, 0.8485, 0.0526], ["C", "2i", 0.2322, 0.9234, 0.9203], ["C", "2i", 0.2595, 0.5975, 0.1671], ["C", "2i", 0.262, 0.6718, 0.029], ["C", "2i", 0.2844, 0.8288, 0.7645], ["C", "2i", 0.3116, 0.5728, 0.873], ["C", "2i", 0.3233, 0.6523, 0.7423], ["H", "2i", 0.106, 0.2756, 0.3756], ["H", "2i", 0.1834, 0.9278, 0.1728], ["H", "2i", 0.3405, 0.4346, 0.8548], ["H", "2i", 0.3829, 0.1936, 0.5095], ["H", "2i", 0.3623, 0.5795, 0.6207], ["O", "2i", 0.316, 0.9148, 0.6409], ["N", "2i", 0.263, 0.5391, 0.2805], ["F", "2i", 0.2003, 0.0967, 0.9431]], "relaxed_in": "r²SCAN+rVV10", "starting_structure": "a measured one from the Crystallography Open Database"}, "values": {"stable_charges": null, "transition_levels": null}, "ground_state": {"method": "r²SCAN+rVV10", "program": "our DFT code", "energy_above_hull_meV_per_atom": 369, "magnetic_order": "none"}, "notes_on_the_results": {"notes": ["Charges from +2 to −2 were calculated, in a supercell of 108 atoms whose images lie 9.4 Å apart. There, at one mean-value k-point, away from Γ, VASP relaxed nine defect structures with PBEsol, and then, with r²SCAN+rVV10, the best at each charge that the defect held. A relaxation stops, often at its first step in the second functional, once it is predicted to gain under 4 meV more in the first or 8 meV in the second, and that gain is counted. One that runs out of steps may have up to 50 meV left. The size correction (after Kumagai and Oba) uses a static permittivity of 2.7 to 4.6 by axis. Of three sites it is on the one that is lowest at a charge of 0, by 0.43 and 2.11 eV in PBEsol. Its other charges were started only there, and on another site its levels may differ. Of the ten sites that C has, only three were calculated.", "VASP then ran HSE06 on three of the defect's structures and on the perfect cell, with the atoms held. Those are the states that were stable in r²SCAN or might become so, and the hybrid hasn't tested any other charge. The valence-band top is the perfect cell's highest level, moved by r²SCAN's step from its k-point to the true top, and the gap of 3.8 eV is HSE06's by our DFT code.", "Its levels in HSE06 aren't settled, since not every run finished soundly.", "Counting from the valence-band top, the study from r²SCAN+rVV10's energies, in the same gap, has no level in the gap.", "These further numbers aren't settled. By HSE06's own states, at 0 and −1, the charge is 0 throughout the gap.", "The remaining notes are on the crystal's structure and ground state.", "Its volume ends 7% smaller than in the measured structure from which it began. The calculation leaves out thermal and zero-point expansion."], "on_the_method": {"known_error": "This sort of defect wasn't checked systematically, but donors' levels deeper than 0.1 eV were 0.3 eV from measured ones on average, and anion vacancies' 0.5 eV."}}, "run_times": {"this_property": ["Our DFT code, r²SCAN single point, 2 runs (36 atoms): 6 s (36 k-points) and 13 s (120 k-points) on 16 vCPUs (AMD EPYC).", "Our DFT code, r²SCAN single point with band energies, 4 runs (36 atoms): from 9 s (60 k-points, bands at 4 k-points) to 16 s (36 k-points, bands at 106 k-points) on 16 vCPUs, summing to 53 s.", "Our DFT code, HSE06 single point with band energies (36 atoms, 36 k-points, bands at 7 k-points): 2.0 min on 32 vCPUs (Intel Xeon).", "Our DFT code, r²SCAN DFPT Γ-point phonons, permittivity and Born charges with their ground state (36 atoms, 36 k-points, further k-points of its own for the field's response): 62 s on 16 vCPUs (Intel Xeon).", "pydefect, finite-size charge corrections, 9 runs: 2 to 3 s each on 4 vCPUs (AMD EPYC), summing to 20 s.", "Its runs, timed or not, include those on the perfect crystal, and the semilocal search for the defect's structures."]}}